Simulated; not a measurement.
{"formula": "Sr2TiO4", "space_group": "I4/mmm", "property": "barrier to an ion's migration", "of": {"ion": "O", "charge": -2, "mechanism": "vacancy", "path": "the easiest that leads in all three directions"}, "method": {"name": "r²SCAN in a supercell, on paths from nudged elastic bands in the learned potential PET-MAD", "program": "The DFT code, with UPET 0.3.1 and ASE 3.30 for the paths", "known_error": "For doubly charged ions in crystals without moments we have compared only four barriers with measurements, which plain r²SCAN missed by 0.1 to 0.3 eV, three of them too low."}, "notes": ["The barrier is the least energy, above the lowest form of one isolated vacancy, at which the hops that were found join into one network in three directions. The energy to make the vacancy, its binding to other defects, and zero-point motion are left out.", "The supercell has 63 atoms and repeats every 10.4 Å, with the crystal's lattice held. The vacancy is made by removing O²⁻, against a uniform background charge, so no polaron goes with it.", "The potential's own values come from structures that the learned potential PET-MAD relaxed and DFT didn't. The potential was trained on r²SCAN, and has no notion of charge.", "Within one search, any second potential only recalculates the energies, with no atom moved, and its figures aren't given here.", "An element's sites are numbered in the order in which the structure lists them.", "Fixed settings of the search for hops, unless a run says otherwise: BFGS relaxes the defect's forms to 0.015 eV/Å or for 150 steps, whichever comes first. A band starts with 5 to 9 images between its ends, and has springs of 1 eV/Å² and the improved tangent. FIRE moves it to 0.3 eV/Å or for 25 steps, and then, with its top image climbing and looser limits for the others, to 0.04 eV/Å or for 80 steps. A band that passes a resting place is split there. A top image that hasn't settled is then moved on its own, by BFGS. A hop is given up if its ends relax to other places, if over 0.12 eV/Å is left on its top image, or if an atom jumps over 2.2 Å between images. In a larger cell BFGS relaxes each form and saddle to 0.01 eV/Å or for 110 steps, with a saddle kept from moving along its band. Any band still running 120 minutes into the search is stopped, and so is any relaxation at 180 minutes.", "Fixed settings of DFT's correction of a hop: it takes up to 10 quasi-Newton steps, which start from the potential's force constants and move no atom over 0.2 Å. They end once the next is predicted to change the energy by under 0.02 eV, or 0.06 after the last that is allowed, and that change is added. A saddle whose first forces reach 0.15 eV/Å (rms) is also tested by a step off it, if any step is left.", "The remaining notes are on the crystal's structure and ground state.", "The gap in r²SCAN is typically 20 to 30% too narrow, by our tests."], "caution": "Some of these results are doubtful; see the notes after them.", "structure": {"cell": {"a": 3.889, "c": 12.584}, "sites": [["Sr", "4e", 0, 0, 0.3547], ["Ti", "2a", 0, 0, 0], ["O", "4c", 0, 0.5, 0], ["O", "4e", 0, 0, 0.1579]], "relaxed_in": "r²SCAN", "starting_structure": "a measured one from the Crystallography Open Database"}, "values": {"barrier_in_all_three_directions_eV": 1.57, "hops_calculated_in_DFT": [{"between": "O2 and O2", "length_Å": 3.6, "saddle_above_the_lowest_form_eV": 1.57}], "energy_above_the_lowest_form_eV": {"O2": 0.0, "O1": 0.07}, "neighbours_of_the_moving_ion": {"at_the_limiting_saddle": "4 Sr at 2.24 to 2.59 Å and 4 O at 2.91 to 3.19 Å", "nearest_other_atom_there": "Ti at 3.70 Å", "nearest_Sr_there_had_they_not_moved": "2.04 to 2.77 Å", "nearest_Sr_when_it_is_on_its_lattice_site": "5 at 2.48 to 2.75 Å"}, "by_the_learned_potential_alone": {"barrier_in_all_three_directions_without_size_correction_eV": null, "energies_along_the_limiting_hop_without_size_correction_eV": [0.0, 0.34, 1.08, 1.56, 1.66, 1.59, 1.17, 0.43, 0.0], "limiting_hop_bows_by_Å": 0.8}}, "ground_state": {"method": "r²SCAN", "program": "dft", "energy_above_hull_meV_per_atom": 0, "magnetic_order": "none"}, "notes_on_the_results": {"notes": ["As the potential relaxes it in this supercell, without DFT, the vacancy is lowest at O2. It is 0.11 eV higher at O1.", "The path also needs 1 other kind of hop, with a lower saddle, which this calculation left to the potential.", "The barrier isn't corrected for the strain between the defect and its periodic copies, which is often worth 0.1 eV. The potential's correction, from a cell of 252 atoms (16.5 Å), wasn't applied, since its energies, on structures that it relaxed and DFT didn't, shift there against each other by up to 0.24 eV, which is more than strain would explain, so the cell's size may matter more than usual. By a sum over point charges, the charge's interaction with its copies makes the barrier too high by about 0.9 eV divided by the static permittivity, which wasn't calculated.", "On the potential's vacancy and saddle, r²SCAN found forces of 0.24 eV/Å (rms). Relaxing them in r²SCAN moved atoms by up to 0.08 Å. That took 1 step for the vacancy and 1 step for the saddle.", "The easiest path, which crosses the crystal in the ab plane, takes 0.62 eV, by a calculation that rests partly on structures which only the potential relaxed.", "The potential's own barrier has no value, since the top of a hop that may decide the barrier changes from 0.82 to 0.59 eV between supercells of 63 and 252 atoms. Taken as they stand, its energies give 1.66 eV in this supercell.", "The search follows a limited number of forms and hops, and can miss a lower path. Of 8 candidate hops, 4 were followed to a saddle.", "The remaining notes are on the crystal's structure and ground state.", "Learned potentials relaxed some other structures of this formula and put them higher, and DFT didn't calculate them, so one may still be lower."]}, "run_times": {"this_property": ["The learned potential PET-MAD, relaxations and nudged elastic bands for a vacancy's hops (62 atoms, at least 4 paths, minima and saddles relaxed again with 251 atoms): 3.0 min on 16 vCPUs (Intel Xeon).", "The learned potential PET-MAD, finite-difference Hessian to precondition DFT's steps, 3 runs (62 atoms): 56 to 64 s each on 4 vCPUs (AMD EPYC), summing to 3.0 min.", "r²SCAN single point, 7 runs (62 atoms, 1 k-point, charged cell): 13 to 23 s each on 4 vCPUs (AMD EPYC), summing to 2.1 min.", "Together these used 68 vCPU-minutes."]}}